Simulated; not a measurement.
{"formula": "Sr2GaNbO6", "space_group": "I4/m", "property": "point defect", "of": {"defect": "Pr on Sr's site"}, "method": {"name": "r²SCAN supercell at one k-point, searched from several starting structures in PBEsol, relaxed in VASP, given its energies by single points in our DFT code, corrected for its size, and set against HSE06's band edges, with the 4f electrons of Pr held in the core, as many as Pr³⁺ has", "program": "VASP 6.6.1 for the supercells' structures, with our DFT code for their energies, our DFT code for the band edges and the permittivity, and pydefect 0.10.1 for the correction", "known_error": "This sort of defect wasn't checked systematically, but donors' levels deeper than 0.1 eV were 0.4 eV from measured ones on average, and anion vacancies' 0.6 eV; any level at which the 4f shell of Pr gains or loses an electron is missing, and so is any charge that needs one; formation energies were 0.5 eV off for Schottky and Frenkel pairs, nearly all in halides, and a like calculation of neutral oxygen vacancies was 0.8 eV off. All those tests but the oxygen vacancies' had VASP's energies for the supercells, and not our DFT code's. The cells weren't relaxed again in our DFT code, which would usually change the energies only slightly. A capture's relaxation and emission peak are more sensitive to that."}, "notes": ["Charges from +1 to −1 were calculated, in a supercell of 60 atoms whose images lie 9.6 Å apart. There, at one mean-value k-point, away from Γ, VASP relaxed ten defect structures with PBEsol, and then, with r²SCAN, the best at each charge that the defect held. A relaxation stops, often at its first step in the second functional, once it is predicted to gain under 4 meV more in the first or 8 meV in the second, and that gain is counted. One that runs out of steps may have up to 50 meV left. The size correction (after Kumagai and Oba) uses a static permittivity of 28 to 31 by axis.", "The competing phases have Pr only as trivalent, so a real phase with another valence could raise the defect's least cost.", "Only the nearest neighbours are listed, so longer bonds may be left out. In such a compound of Nb, HSE06's gap may be too wide as well as too narrow, and the levels' depths err with it. The edges' error also passes into the formation energies of charged states, and of those with a shallow or localised carrier.", "The remaining notes are on the crystal's structure and ground state.", "In a wide-gap oxide of Ti, V, Nb, Ta, Mo or W, the gap in r²SCAN is typically 0 to 15% below the measured edge of absorption, by our tests."], "caution": "Some of these results are doubtful; see the notes after them.", "values": {"host_band_gap_eV": 4.96, "stable_charges": [1, 0], "further_charges_may_be_stable": true, "transition_levels": [{"charges": "+1/0", "above_valence_band_eV": 4.32, "below_conduction_band_eV": 0.64, "kind": "electron localised at the defect"}], "formation_energy_with_fermi_level_at_valence_band_top_eV": {"+1": -3.28, "0": 1.03}, "formation_energy_with_fermi_level_in_mid_gap_eV": -0.8, "growth_for_these_energies": {"favours_the_defect": "most", "chemical_potentials_from_elements_at_0_K_eV": {"Pr": -3.21, "Sr": -2.54}, "in_equilibrium_with": ["elemental Ga", "solid Pr₃GaO₆ from the Materials Project", "solid PrNbO₄ from the Materials Project"]}, "unpaired_electrons_outside_4f_shells": {"+1": 0, "0": 1}, "capture_of_a_carrier": {"charge_before": 0, "captures": "hole", "zero_phonon_line_eV": 4.32, "relaxation_energy_eV": 0.89, "mean_phonon_energy_meV": 81, "huang_rhys_factor": 11.0, "classical_barrier_to_nonradiative_capture_eV": 3.31, "emission_peak_if_radiative_eV": 3.43, "emission_width_at_300_K_eV": 0.66}}, "structure": {"cell": {"a": 5.562, "c": 7.929}, "sites": [["Sr", "4d", 0, 0.5, 0.25], ["Ga", "2a", 0, 0, 0], ["Nb", "2b", 0, 0, 0.5], ["O", "4e", 0, 0, 0.2501], ["O", "8h", 0.2218, 0.2779, 0]], "relaxed_in": "r²SCAN", "starting_structure": "a calculated one from the Materials Cloud three-dimensional crystals database, as copied in the data set Massive Atomic Diversity"}, "ground_state": {"method": "r²SCAN", "program": "our DFT code", "energy_above_hull_meV_per_atom": 0, "magnetic_order": "none"}, "notes_on_the_results": {"notes": ["Aligned by the mean electrostatic potential, HSE06's valence-band top lies 0.75 eV below r²SCAN's, and its conduction-band bottom 0.35 eV above r²SCAN's, whose gap is 3.86 eV with the supercell's settings. Unless it is said below, a deep level stays put while those edges move, so its depth changes by that edge's shift.", "The formation energies and levels are from single points in our DFT code with r²SCAN, at the same k-point, on the structures that VASP relaxed: the perfect cell's and the defect's at charges of +1 and 0, and also as the trapped electron distorts it. The elements' energies are our DFT code's too, as the chemical potentials are. The structures, the spins, the orbitals that decide which states count and the relaxation that follows a capture are VASP's. So are r²SCAN's own gap and band edges above, and the energy by which the perfect crystal traps a carrier, which therefore compares only roughly with the energies here. Any other structure's energy is VASP's, plus the two codes' difference at the nearest of those charges. Our DFT code holds the 4f electrons of Pr in the core too, with an f projector that was set by agreement with VASP.", "At the level (+1/0) the electron is localised on a single Nb (one with 6 O neighbours). Its energy is taken from the orbital that it fills, in the distorted cell with that orbital empty, since r²SCAN would spread it out, and moves with the conduction-band bottom from r²SCAN to HSE06. It isn't known whether the defect can turn negative, since no starting structure put a second electron into the first one's distortion.", "At a charge of +1, it has 12 O at 2.50 to 3.00 Å, where Sr had 12 O at 2.64 to 2.95 Å. At a charge of 0 the defect has the localised electron. 75% of its orbital is on one Nb. The Nb's 6 bonds to O, of 1.98 to 2.02 Å, lengthen by between 0.00 and 0.08 Å.", "At a charge of 0 the defect can capture a hole from the valence-band top, which frees 4.32 eV. The atoms then move, by 2.3 amu^½ Å in mass-weighted distance, and give 0.89 eV to phonons, so the emission peaks at 3.43 eV. Of that relaxation, 0.38 eV is the correction for the cell's size, mostly for the ions' polarisation beyond it. The motion and its forces are only those within the cell. By the forces that set off that motion, the phonons' mean energy is 81 meV, and so the Huang–Rhys factor is 11. That makes the band 0.63 eV wide at half its height in the cold, and 0.66 eV at 300 K. The two states' parabolas cross 3.3 eV up, which is the classical barrier to capture without light. Any error in HSE06's gap passes into these energies. Stiff modes rule the phonons' mean energy, so the Huang–Rhys factor is a lower bound. This isn't the light of a transition within Pr's own d or f shells, which wasn't calculated. The hole is taken from its band's edge, though by this method it first traps itself in this crystal, by 0.39 eV, which would lower the zero-phonon line by as much. In our tests in GaN, this method's emission peaks were 0.15 to 0.9 eV too low.", "The 4f electrons of Pr are held in the core, so any band edge, level or trapping that they would bring is left out. At a charge of −1 the extra electrons spread widely from each of the search's usual starting structures that settled in PBEsol, whose conduction band lies too low. A DX centre isn't ruled out.", "By this method an electron also traps itself in the perfect crystal, by 0.55 eV, so no more than the rest of its depth binds it to the defect.", "O₂ is taken as no richer than at 1000 K and 1 bar, and all else is at 0 K. With the Fermi level less than 3.28 eV above the valence-band top its energy is below zero, so it would form until it had pushed the Fermi level back."]}, "run_times": {"this_property": ["Our DFT code, r²SCAN single point, 2 runs: 7 s (10 atoms, 4×4×4 k-mesh) and 21 s (60 atoms, 1 k-point) on 4 vCPUs.", "Our DFT code, r²SCAN single point, 3 runs (60 atoms, 1 k-point): from 18 s (charged cell) to 42 s (spin-polarised) on 16 vCPUs (Intel Xeon), summing to 1.7 min.", "Our DFT code, HSE06 single point with band energies (10 atoms, 4×4×4 k-mesh, bands at 4 k-points): 27 s on 16 vCPUs (AMD EPYC).", "Our DFT code, r²SCAN single point with band energies, 2 runs (10 atoms, 6×6×6 k-mesh): 6 s (bands at 16 k-points) and 10 s (bands at 4 k-points) on 4 vCPUs.", "Our DFT code, r²SCAN DFPT Γ-point phonons, permittivity and Born charges with their ground state (10 atoms, 4×4×4 k-mesh, further k-points of its own for the field's response): 14 s on 16 vCPUs (AMD EPYC).", "pydefect, finite-size charge corrections, 17 runs: 2 to 3 s each on 4 vCPUs (AMD EPYC), summing to 37 s.", "Its runs, timed or not, include those on the perfect crystal, and any on an element, but not those behind its hull of competing phases."]}}